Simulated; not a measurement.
{"formula": "C10H12MnN2O6", "space_group": "C2/c", "property": "surface energy and band edges", "of": {"face": "(1 1 0)", "termination": "H (out of NH2), with H (out of CH) at 0.42 Å, H (out of OH) at 0.63 Å, C (out of C2H) at 0.87 Å, C at 1.26 Å, H at 1.69 Å, H at 1.85 Å, CH (out of C2H) at 2.03 Å, O (out of OH) at 2.23 Å, C (out of CH) at 2.32 Å, NH (out of NH2) at 2.85 Å and CO at 3.09 Å beneath it as cut"}, "method": {"name": "r²SCAN+rVV10 on a slab, with HSE06 for the band edges that are marked so", "program": "dft", "known_error": "Magnets with a gap are untested, and on ten faces of other crystals ionisation energies were on average 0.8 eV too low in r²SCAN and 0.4 eV off in HSE06, and up to 1.7 and 1.1 too low."}, "notes": ["The slab was started in the crystal's magnetic order, and no other was tried at the face.", "Layers, chains or molecules can stay where the learned potential left them, with forces under the limit, so the outer atoms' moves are unsure.", "The moments are sizes, for each element's outermost atoms, however deep those lie. Each is within a sphere whose radius is about 0.4 of its atom's shortest bond, so a change in that bond at the face changes the value by that alone.", "The cut isn't flat, but goes round some atoms.", "The cut breaks no bond between nearest neighbours.", "The slab's atoms weren't shaken in DFT, so any distortion that orders the orbitals at the face may have been missed. In our tests with a U on six faces whose ions have a choice of orbitals, shaking lowered two surface energies, by 12 and 23%.", "The slab is bare and stoichiometric. A learned potential (PET-OMat) chose its cut and starting positions, from which r²SCAN+rVV10 relaxed it, with its middle held. A reconstruction may have been missed.", "The remaining notes are on the crystal's structure and ground state.", "Without a U, the gap in r²SCAN+rVV10 of a compound with moments on an open d shell can be several times too narrow.", "r²SCAN+rVV10 can choose the wrong magnetic order, or give one to a crystal that really has none."], "structure": {"cell": {"a": 12.661, "b": 9.794, "c": 8.248, "beta": 91.51}, "sites": [["N", "8f", 0.1247, 0.1904, 0.385], ["H", "8f", 0.0753, 0.387, 0.1339], ["H", "8f", 0.0891, 0.51, 0.386], ["H", "8f", 0.112, 0.0964, 0.4342], ["H", "8f", 0.213, 0.4131, 0.133], ["H", "8f", 0.2216, 0.4592, 0.4174], ["H", "8f", 0.2509, 0.1912, 0.2244], ["Mn", "4e", 0, 0.8488, 0.25], ["C", "8f", 0.116, 0.1243, 0.0938], ["C", "8f", 0.1139, 0.3034, 0.4739], ["C", "8f", 0.1439, 0.4251, 0.373], ["C", "8f", 0.1493, 0.3688, 0.201], ["C", "8f", 0.166, 0.215, 0.2243], ["O", "8f", 0.0856, 0.3071, 0.6175], ["O", "8f", 0.0906, 0.0043, 0.1334], ["O", "8f", 0.1108, 0.1712, 0.9523]], "relaxed_in": "r²SCAN+rVV10", "starting_structure": "a measured one from the Crystallography Open Database", "slab": {"atoms": 186, "thickness_A": 23.2, "surface_cell": {"a": 8.25, "b": 8.0, "gamma": 88.8}}}, "values": {"surface_energy_J_per_m2": 0.2, "ionisation_energy_eV": 4.13, "electron_affinity_eV": 0.96, "ionisation_energy_hse06_eV": 5.36, "electron_affinity_hse06_eV": 0.36, "gap_at_face_eV": 3.17, "tensile_surface_stress_averaged_over_directions_N_per_m": 0.1, "outer_atoms_move_out_from_slab_middle_A": {"H": 0.02}, "moment_within_spheres_of_topmost_atoms_μB": {"Mn": 4.23}, "their_moment_within_spheres_in_the_crystal_μB": {"Mn": 4.23}}, "ground_state": {"method": "r²SCAN+rVV10", "program": "dft", "energy_above_hull_meV_per_atom": 132, "magnetic_order": "antiferromagnetic"}, "notes_on_the_results": {"notes": ["The remaining notes are on the crystal's structure and ground state.", "Its volume ends 6% smaller than in the measured structure from which it began. The calculation leaves out thermal and zero-point expansion."]}, "run_times": {"this_property": ["The learned potential PET-OMat, first guess at the structure, which DFT may not use (62 atoms): 25 s on 4 vCPUs (AMD EPYC).", "The learned potential PET-OMat, screening and relaxations of candidate slabs, 6 runs: from 13 s (at most 96 atoms) to 17 min (at most 200 atoms, 10 faces) on 16 vCPUs (AMD EPYC), summing to 42 min.", "r²SCAN+rVV10 relaxation in a fixed cell, 6 runs (4 k-points, spin-polarised, cell with vacuum): from 60 s (124 atoms, 9 steps) to 3.9 min (186 atoms, 8 steps) on 16 vCPUs, summing to 13 min.", "r²SCAN+rVV10 single point, 12 runs (spin-polarised): from 27 s (124 atoms, 4 k-points, cell with vacuum) to 2.3 min (310 atoms, 6 k-points, cell with vacuum) on 16 vCPUs, summing to 13 min.", "r²SCAN+rVV10 single point with band energies, 5 runs (spin-polarised): from 13 s (62 atoms, 18 k-points, bands at 1 k-point) to 5.5 min (186 atoms, 9 k-points, bands at 20 k-points, cell with vacuum) on 16 vCPUs, summing to 14 min.", "HSE06 single point, 4 runs (spin-polarised): from 63 s (62 atoms, 12 k-points) to 5.4 min (186 atoms, 2 k-points, cell with vacuum) on 16 vCPUs, summing to 11 min.", "Together these used 25 vCPU-hours.", "These runs were for 3 cuts of its faces together."]}}